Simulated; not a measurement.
{"material": "amorphous SiO₂/largely crystalline HfO₂ with an oxide layer of 50% Ba and 50% Sc", "family": "dipole layers between amorphous silica and largely crystalline hafnia", "design": {"dopant": "Sc", "codopant": "Ba", "share": 50}, "added_cations_1e14_per_cm2": {"Ba": 3.63, "Sc": 3.63}, "method": "Learned potentials made this structure. NEP89 quenched the two films, and PET-MAD relaxed them, and then, with every mass set to 25 u, melted the middle of the stack at 5000 K, held it at 3200 K for 4.5 ps, cooled it to 1400 K in 9 ps and then to 100 K, and relaxed it. r²SCAN at 500 eV (PAW, Γ point, dipole correction) then relaxed it for up to 12 steps, towards 0.12 eV/Å. Atoms tagged 0 stayed where the potentials put them, and those tagged 2 moved as one body. The undoped stacks' and crystalline oxides' values were calculated beforehand in the DFT code, with the same PAW files. A threshold shift is the vacuum step of a blank, which is the same stack with a layer of HfO₂, less this stack's.", "check_against_measurements": "This method missed its check: for six elements, differences between mean shifts were 0.32 V off, where 0.25 was allowed and predicting no change gives 0.44. That supports a large change's direction, and not its size. The other quantities are unchecked. No measured shift was compared for Ba. Measured with Sc alone, in other stacks: −0.05 V for a whole film of its oxide, with fixed charge taken out (Adachi et al., ECS Transactions 11(4), 157, 2007).", "limits": "There is no silicon channel, gate metal or fixed charge, and the layer was put at the interface by hand. The potentials have no explicit long-range electrostatics. PET-MAD's energies favour large dipoles more than r²SCAN's do, so it probably exaggerates differences between layers. The slab's free faces can set its gap. The melt's height is fixed by an assumed volume for each oxide, which the added thickness mostly repeats.", "note": "This is one small glass. Its step scatters from glass to glass by 0.6 to 1.2 V, depending on the layer, so only the mean of many is a prediction. A state's shares are as the DFT code divides it among the atoms, and another division would give other shares.", "zero_of_the_shifts": "The blank only adds HfO₂ to HfO₂, which should shift nothing, yet its vacuum step lies 0.26 ± 0.05 V from that of the stack with no layer, for an unknown cause. So the zero of these shifts is unsure by about that much, and those from the blank were mostly more negative than the measured ones.", "threshold_shift_of_all_cells_V": {"mean": -0.88, "standard_error": 0.081, "cells": 128, "mean_from_the_stack_with_no_layer": -0.615}, "r2SCAN": {"vacuum_step_hafnia_less_silica_eV": -1.399, "slab_gap_eV": 3.374, "highest_filled_state_shares": {"Si": 0.03, "O": 0.94, "Hf": 0.0, "Ba": 0.01, "Sc": 0.01}, "lowest_empty_state_shares": {"Si": 0.02, "O": 0.25, "Hf": 0.0, "Ba": 0.04, "Sc": 0.69}, "threshold_shift_V": 0.004, "largest_force_left_eV_per_angstrom": 0.118, "dopants": {"Ba": {"effective_coordination_number": 4.87, "oxygen_bond_angstrom": 2.675, "share_of_its_oxygens_on_Si": 0.57, "share_of_its_oxygens_on_Hf": 0.52}, "Sc": {"effective_coordination_number": 4.39, "oxygen_bond_angstrom": 2.047, "share_of_its_oxygens_on_Si": 0.47, "share_of_its_oxygens_on_Hf": 0.53}}, "Si_O_Si_bridges": 42, "oxygens_on_one_Si": 12, "O_O_bonds": 0}, "structure_from_the_learned_potentials": {"cell_angstrom": [10.5, 10.5, 29.0], "elements": "Si O O Si O O O O O O O O O O Si O O O O Si O Si O Si O O O Si O O Si O Si Si O O O O O Si O O Si Si Si Si Si O O O O O O Si Si O O O Si Si Si Si O O O O O O Si Si O O O O Hf O O Hf Hf O O Hf O O O O O Hf Hf O O Hf Hf O O Hf O O O O O Hf O O O Hf Hf Hf O O Hf O O O Hf O O O O O O O O Hf O Hf Hf Hf Hf O O O O O O O O Hf Hf Hf Hf O O O Ba O Sc O O Ba O Ba Sc Ba O O O O Sc Sc O O", "tags": "100111110011010010000000101011011001100100010100000110010011110011111001221221222221111112221121211121212221121212221122112211212111221212221111111111111111111111", "positions_angstrom": [[3.873, 5.348, 12.473], [6.033, 1.217, 6.247], [3.886, 8.082, 8.563], [2.69, 2.887, 11.374], [1.121, 10.074, 9.846], [1.62, 8.722, 12.209], [9.488, 0.721, 9.911], [8.301, 3.04, 14.551], [4.447, 2.524, 7.973], [1.002, 2.716, 5.21], [1.865, 6.605, 15.455], [5.784, 2.309, 12.372], [8.086, 0.843, 7.933], [1.648, 7.509, 9.772], [3.244, 1.565, 8.503], [6.092, 9.52, 7.779], [1.336, 3.734, 11.253], [9.304, 9.105, 7.982], [6.905, 5.936, 5.975], [1.547, 9.244, 5.814], [5.449, 5.414, 8.226], [9.769, 4.477, 8.443], [0.288, 3.91, 7.342], [2.596, 6.413, 5.937], [6.85, 10.402, 11.881], [10.462, 9.365, 5.535], [7.094, 1.914, 10.164], [6.982, 0.121, 6.949], [3.852, 4.048, 11.49], [2.665, 1.756, 12.487], [2.14, 1.703, 5.825], [9.509, 4.167, 12.357], [5.756, 7.082, 13.692], [4.805, 9.402, 8.75], [7.857, 9.764, 5.881], [8.851, 3.203, 8.923], [9.456, 8.707, 10.654], [8.753, 5.523, 7.752], [1.642, 5.239, 5.339], [3.35, 6.079, 15.136], [5.622, 3.816, 6.074], [9.032, 7.354, 5.918], [8.516, 5.862, 6.188], [6.994, 1.515, 11.762], [4.952, 2.414, 6.423], [10.018, 9.67, 9.519], [9.152, 8.893, 6.346], [4.192, 6.049, 5.917], [2.104, 0.169, 5.273], [2.278, 7.878, 5.232], [9.487, 4.816, 5.327], [2.898, 1.945, 10.033], [0.606, 6.252, 11.952], [5.515, 5.344, 6.59], [2.284, 7.912, 8.314], [5.155, 9.401, 10.3], [2.138, 6.531, 7.492], [2.01, 1.713, 7.461], [8.423, 1.678, 9.228], [1.717, 7.336, 11.388], [0.144, 4.806, 11.38], [9.257, 2.807, 13.308], [3.814, 0.082, 8.341], [1.738, 9.137, 7.417], [10.196, 5.113, 9.854], [8.498, 1.705, 12.353], [5.445, 5.727, 12.761], [4.153, 10.184, 12.521], [5.464, 9.55, 11.873], [0.465, 4.179, 5.752], [3.65, 2.209, 5.475], [5.969, 8.168, 12.517], [7.203, 10.156, 23.724], [1.955, 3.145, 23.741], [7.172, 8.318, 19.599], [1.955, 10.15, 23.729], [4.398, 6.642, 23.79], [2.184, 8.692, 19.61], [5.827, 3.146, 22.25], [9.642, 3.149, 23.787], [7.202, 3.153, 23.717], [0.582, 10.151, 22.257], [9.644, 6.653, 23.781], [0.8, 8.639, 18.059], [8.485, 6.522, 19.688], [6.292, 7.982, 17.769], [8.471, 9.675, 15.957], [1.026, 1.671, 15.44], [7.196, 4.857, 19.622], [1.955, 6.653, 23.74], [4.398, 3.14, 23.785], [0.584, 3.152, 22.266], [1.914, 4.739, 19.705], [0.632, 3.506, 16.294], [9.968, 4.9, 21.972], [7.24, 1.577, 15.647], [1.991, 8.398, 21.777], [0.824, 10.148, 20.214], [4.063, 5.586, 16.469], [5.672, 2.71, 15.241], [7.239, 8.4, 21.772], [10.074, 7.052, 18.611], [9.966, 8.402, 21.966], [0.98, 6.771, 20.115], [1.994, 4.903, 21.784], [8.497, 8.401, 23.354], [3.247, 1.393, 23.362], [7.305, 1.489, 19.474], [3.573, 5.589, 19.339], [7.241, 4.908, 21.768], [2.017, 1.31, 19.676], [4.398, 10.143, 23.788], [9.169, 0.988, 18.926], [9.644, 10.151, 23.78], [8.494, 1.4, 23.351], [7.238, 1.401, 21.766], [2.966, 3.038, 19.374], [5.928, 6.724, 20.096], [9.966, 1.404, 21.967], [4.711, 1.394, 21.966], [2.995, 1.428, 15.326], [6.214, 5.081, 17.978], [4.716, 4.897, 21.975], [3.247, 8.392, 23.363], [6.143, 3.118, 20.123], [4.796, 6.549, 18.169], [8.494, 4.9, 23.354], [9.886, 10.222, 17.342], [5.828, 10.146, 22.255], [0.542, 3.058, 20.043], [0.657, 10.226, 15.67], [3.289, 10.363, 19.397], [1.991, 1.405, 21.778], [4.715, 8.394, 21.972], [0.163, 2.108, 13.693], [7.204, 6.652, 23.733], [6.476, 10.166, 20.017], [0.585, 6.651, 22.263], [5.833, 6.647, 22.26], [3.25, 4.894, 23.368], [10.109, 2.776, 18.104], [8.445, 3.489, 18.911], [3.444, 8.025, 18.188], [8.764, 8.719, 18.403], [6.372, 4.596, 10.151], [7.018, 7.143, 14.654], [0.41, 5.446, 16.143], [6.66, 1.5, 17.603], [1.098, 1.287, 17.832], [4.54, 3.085, 17.398], [4.324, 7.293, 14.515], [9.095, 9.275, 12.965], [2.3, 10.434, 11.43], [3.035, 9.346, 16.043], [9.402, 1.614, 16.502], [0.515, 5.158, 18.174], [9.419, 6.671, 16.669], [6.14, 0.297, 14.615], [4.675, 1.536, 13.981], [7.766, 7.916, 16.381], [3.157, 6.591, 11.738], [3.229, 4.972, 13.918]]}, "structure_after_r2SCAN": {"cell_angstrom": [10.5, 10.5, 29.0], "elements": "Si O O Si O O O O O O O O O O Si O O O O Si O Si O Si O O O Si O O Si O Si Si O O O O O Si O O Si Si Si Si Si O O O O O O Si Si O O O Si Si Si Si O O O O O O Si Si O O O O Hf O O Hf Hf O O Hf O O O O O Hf Hf O O Hf Hf O O Hf O O O O O Hf O O O Hf Hf Hf O O Hf O O O Hf O O O O O O O O Hf O Hf Hf Hf Hf O O O O O O O O Hf Hf Hf Hf O O O Ba O Sc O O Ba O Ba Sc Ba O O O O Sc Sc O O", "tags": "100111110011010010000000101011011001100100010100000110010011110011111001221221222221111112221121211121212221121212221122112211212111221212221111111111111111111111", "positions_angstrom": [[3.723, 5.332, 12.384], [6.033, 1.217, 6.247], [3.886, 8.082, 8.563], [2.552, 2.874, 11.326], [1.077, 10.125, 9.825], [1.618, 8.76, 12.186], [9.378, 0.652, 9.997], [8.159, 3.384, 14.458], [4.447, 2.524, 7.973], [1.002, 2.716, 5.21], [1.546, 6.682, 15.166], [5.584, 2.298, 12.188], [8.086, 0.843, 7.933], [1.602, 7.567, 9.749], [3.244, 1.565, 8.503], [6.092, 9.52, 7.779], [1.184, 3.691, 11.234], [9.304, 9.105, 7.982], [6.905, 5.936, 5.975], [1.547, 9.244, 5.814], [5.449, 5.414, 8.226], [9.769, 4.477, 8.443], [0.288, 3.91, 7.342], [2.596, 6.413, 5.937], [6.802, 10.406, 11.867], [10.462, 9.365, 5.535], [7.042, 1.92, 10.108], [6.982, 0.121, 6.949], [3.702, 4.035, 11.41], [2.539, 1.727, 12.432], [2.14, 1.703, 5.825], [9.34, 4.289, 12.202], [5.547, 7.04, 13.607], [4.805, 9.402, 8.75], [7.857, 9.764, 5.881], [8.904, 3.186, 8.981], [9.507, 8.645, 10.678], [8.753, 5.523, 7.752], [1.642, 5.239, 5.339], [3.04, 6.126, 14.962], [5.622, 3.816, 6.074], [9.032, 7.354, 5.918], [8.516, 5.862, 6.188], [6.856, 1.522, 11.695], [4.952, 2.414, 6.423], [9.987, 9.632, 9.537], [9.152, 8.893, 6.346], [4.192, 6.049, 5.917], [2.104, 0.169, 5.273], [2.278, 7.878, 5.232], [9.487, 4.816, 5.327], [2.842, 1.927, 10.012], [0.571, 6.27, 11.941], [5.515, 5.344, 6.59], [2.284, 7.912, 8.314], [5.015, 9.497, 10.328], [2.138, 6.531, 7.492], [2.01, 1.713, 7.461], [8.411, 1.665, 9.243], [1.647, 7.371, 11.36], [0.079, 4.861, 11.321], [9.086, 3.002, 13.232], [3.814, 0.082, 8.341], [1.738, 9.137, 7.417], [10.242, 5.198, 9.784], [8.295, 1.834, 12.384], [5.292, 5.666, 12.704], [4.112, 10.201, 12.592], [5.407, 9.569, 11.899], [0.465, 4.179, 5.752], [3.65, 2.209, 5.475], [5.818, 8.126, 12.447], [6.919, 10.309, 23.489], [1.671, 3.298, 23.506], [6.895, 8.468, 19.367], [1.671, 10.302, 23.494], [4.114, 6.794, 23.555], [1.908, 8.833, 19.374], [5.543, 3.298, 22.015], [9.358, 3.301, 23.552], [6.918, 3.305, 23.482], [0.298, 10.303, 22.022], [9.36, 6.805, 23.546], [0.533, 8.766, 17.815], [8.198, 6.668, 19.449], [6.002, 8.135, 17.569], [8.372, 9.671, 15.681], [0.879, 1.803, 15.326], [6.908, 5.008, 19.384], [1.67, 6.805, 23.505], [4.114, 3.292, 23.55], [0.3, 3.304, 22.031], [1.637, 4.897, 19.469], [0.39, 3.616, 16.153], [9.683, 5.052, 21.737], [7.038, 1.862, 15.478], [1.707, 8.55, 21.542], [0.549, 10.297, 19.966], [3.657, 5.681, 16.356], [5.458, 2.928, 15.005], [6.955, 8.552, 21.537], [9.801, 7.186, 18.389], [9.682, 8.554, 21.731], [0.682, 6.936, 19.898], [1.71, 5.055, 21.549], [8.213, 8.553, 23.119], [2.963, 1.545, 23.128], [7.033, 1.631, 19.263], [3.268, 5.836, 19.215], [6.957, 5.06, 21.533], [1.762, 1.448, 19.454], [4.114, 10.295, 23.553], [8.892, 1.132, 18.702], [9.36, 10.303, 23.545], [8.21, 1.553, 23.116], [6.954, 1.553, 21.531], [2.671, 3.204, 19.115], [5.646, 6.874, 19.87], [9.682, 1.556, 21.732], [4.427, 1.546, 21.731], [2.84, 1.544, 15.235], [5.912, 5.236, 17.751], [4.432, 5.049, 21.74], [2.962, 8.544, 23.128], [5.87, 3.264, 19.885], [4.499, 6.706, 17.979], [8.21, 5.052, 23.12], [9.646, 10.325, 17.107], [5.544, 10.298, 22.02], [0.26, 3.202, 19.813], [0.456, 10.364, 15.404], [3.031, 10.506, 19.23], [1.707, 1.557, 21.543], [4.43, 8.546, 21.737], [-0.014, 2.279, 13.593], [6.92, 6.804, 23.499], [6.201, 10.322, 19.785], [0.301, 6.803, 22.028], [5.549, 6.799, 22.025], [2.966, 5.046, 23.133], [9.823, 2.887, 17.91], [8.173, 3.671, 18.648], [3.178, 8.21, 17.934], [8.493, 8.87, 18.186], [6.35, 4.617, 10.187], [6.729, 7.074, 14.64], [0.091, 5.539, 15.912], [6.407, 1.671, 17.393], [0.837, 1.387, 17.601], [4.278, 3.212, 17.177], [4.069, 7.287, 14.341], [9.306, 9.662, 12.965], [2.353, 10.416, 11.325], [2.802, 9.391, 15.72], [9.141, 1.711, 16.278], [0.277, 5.344, 17.941], [9.144, 6.768, 16.474], [6.029, 0.492, 14.52], [4.492, 1.617, 13.846], [7.516, 8.009, 16.203], [3.086, 6.605, 11.64], [2.995, 4.964, 13.793]]}, "run_times": ["melt and quench of 2 cells with the learned potential PET-MAD, 64 runs (162 atoms): 1,989 to 7,762 s each on 4 vCPUs (AMD EPYC, Intel Xeon).", "r²SCAN relaxation, 128 runs (162 atoms): 109 to 644 s each on 16 vCPUs (AMD EPYC, Intel Xeon).", "HSE06 single point, 4 runs (162 atoms): 524 to 730 s each on 16 vCPUs (AMD EPYC)."]}